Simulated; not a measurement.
{"fragment": "Si2H6", "formula": "Si2H6", "covered_by": "CH3O*, 12 in the cell, or 7.8 a nm²", "face": "NbSi₂(10-12)", "about": "Part of a network of reactions for the thermal atomic layer deposition of NbSi2 on itself. The slab was cut from the crystal at rev-vdW-DF2's lattice (a = 4.810, c = 6.607 Å), and is 7.6 Å thick, with its lowest 52% of atoms held and Si outermost. In rev-vdW-DF2 it had the lowest surface energy, by only 1 to 3%, of 24 endings of 6 low-index faces that aren't polar, each in its smallest cell, at chemical potentials midway between those of the film's equilibria with its two neighbouring solids. In rev-vdW-DF2's tests of this slab with Cl, CO and an adatom, a finer k-mesh than the energies' moved an energy of adsorption by up to 0.006 eV (0.5%), a wider cell (where the site was the same) by 0.01 eV (1.0%), and more held layers by 0.03 eV (2.5%), where the percentages are of those energies' mean size.", "method": "Plane-wave PAW DFT in our DFT code. rev-vdW-DF2 made the structures and vibrations, from starts that learned potentials proposed, and r²SCAN+rVV10, optB88-vdW and RPBE are single points on those structures. optB88-vdW is close kin to rev-vdW-DF2, so their agreement shows little. RPBE has no dispersion, so it binds large fragments too weakly, to the slab and to each other. A star marks what is adsorbed. Energies are electronic, with no zero-point energy unless they say so. PET-MAD ran with D3 dispersion. The slab is Nb27Si60, with its lowest 45 atoms held, in a cell of 1.53 nm² by 27.5 Å, with a dipole correction. Its k-mesh is 2×2 shifted for structures and 3×3 shifted for energies, which are extrapolated from a Gaussian smearing of 0.2 eV. Each energy had a search for lower electronic states. rev-vdW-DF2's also tested for a magnet, and the other methods have spin only where it found one. In a bond or a structure the slab's atoms are marked (s) and the layer's (l), and z is from the slab's highest atom under the layer alone. Atoms count as bonded within 1.22 times the sum of their covalent radii plus 0.1 Å, and hollows of different stacking aren't told apart. Wavenumbers are with the slab held still, so by the reduced mass the stretch of a bond to one of its atoms is too low, by up to about half where that atom is much the lighter. The layer is held still too, so the stretch of a heavy atom's bond to one of its light atoms can be several times too low. The layer's copies are spectators, and whatever the equation names is added to them. Every structure has that same count, which stay whole on the slab but are arranged anew, and its energy is taken against the layer alone, as its own search arranged it, which needn't be the lowest way. What is added can squeeze the spectators into the rest of a small cell, which can cost more than on a wide face at this coverage. Only a metal atom that is added, bare or in a complex, may bond to spectators, and not if one of its ligands is their like. Any other bond to one counts as another species, and so as another step. Whether such a layer would form, or last at a process's temperature, isn't tested here.", "the_layer_alone_in_rev-vdW-DF2": {"copies_by_their_bonds": {"O to 1 Nb and 1 Si": 9, "O to 1 Si": 3}, "it_rebuilds_the_face": "It moves atoms of the slab by up to about 1.1 Å."}, "known_errors": ["Against 9 binding energies of H, O and small molecules on Ru, Rh and Ir, derived from measurements, the mean absolute error was 0.33 eV (29% of the mean size) in rev-vdW-DF2, 0.49 (43%) in r²SCAN+rVV10, 0.33 (29%) in optB88-vdW and 0.29 (25%) in RPBE. In rev-vdW-DF2, all of them were too strong. RPBE's error is mostly that of NH₃ and two alkanes, which it binds too weakly or not at all. In rev-vdW-DF2, 7 differences between them of over 0.2 eV (0.61 on average) were 25% off, and 100% had the right sign. So rev-vdW-DF2 missed our pass mark (0.2 eV and 25%, with differences under 50% off and 85% right in sign). Trends between faces are barely tested. No measured case had a halogen, a precursor or a large ligand, or was on Mo or a compound.", "That check is of clean faces. Among spectators only two values were checked, water's binding among O on Ru and CO's barrier to burning among O on Rh (with 0.44 of a layer, against the measured 0.5), and the mean absolute error was 0.18 eV (20% of the mean size) in rev-vdW-DF2, 0.33 (37%) in r²SCAN+rVV10, 0.18 (21%) in optB88-vdW and 0.27 (30%) in RPBE. These are too few for a pass.", "A lower arrangement may exist. A fragment that is no step's reactant has seldom had such a start.", "Of 161 random states and tops on covered faces, a search twice as long from another seed found one lower by over 0.1 eV for 29 (18%), by 1.12 eV at most, and only a higher one for 25. It found one for 1 of the 2 that had none.", "In 14 random cases with no spin in the narrower cells, VASP's r²SCAN+rVV10 gave the saddles' heights over their two ends within 0.008 eV of this program's on average (1.0% of their mean size), and 0.04 eV at worst."], "search": "The learned potential PET-MAD relaxed 112 starts, and then 96 changes to the lowest. The starts brought the free molecule down onto the layer or into a hole in it, or took its poses from the clean face, so a lower form may lie behind a barrier. Some were set aside, as it broke up (32 starts); one of the slab's atoms left its site (1 start). Another learned potential relaxed the lowest again. DFT relaxed 5 of the proposed structures.", "reaction": "Si2H6(g) → Si2H6*", "its_energy_eV": {"covered": {"rev-vdW-DF2": -0.28, "r²SCAN+rVV10": -0.27, "optB88-vdW": -0.4, "RPBE": 0.14, "range": "0.54 eV, 198% of their mean size (0.13 eV without RPBE)", "signs": "differ, but only by RPBE's"}, "clean": {"rev-vdW-DF2": -0.98, "r²SCAN+rVV10": -1.0, "optB88-vdW": -0.82, "RPBE": -0.14}}, "rise_from_the_clean_face_eV": {"rev-vdW-DF2": 0.7, "r²SCAN+rVV10": 0.73, "optB88-vdW": 0.42, "RPBE": 0.28, "range": "0.45 eV, 85% of their mean size (0.31 eV without RPBE)", "signs": "agree"}, "in_rev-vdW-DF2": {"bonded": "it lies clear of the slab", "bonded_on_the_clean_face": "Si to 2 Nb and 1 Si; H to 1 Nb (×2)", "bonds_to_the_slab_Å": "none, and the nearest contact is 4.77 Å", "own_bonds_Å": {"Si1–H2": 1.5, "Si1–H3": 1.49, "Si1–H4": 1.49, "Si1–Si5": 2.35, "Si5–H6": 1.5, "Si5–H7": 1.49, "Si5–H8": 1.49}, "bader_charge_e": 0.01, "bader_charges_e": {"Si1": 1.94, "H2": -0.65, "H3": -0.65, "H4": -0.64, "Si5": 1.94, "H6": -0.65, "H7": -0.64, "H8": -0.65}, "work_function_eV": {"the_layer_alone": 2.75, "with_it": 2.8}, "wavenumbers_cm-1": "27 32 40 51 74 89 177 361 373 417 609 610 813 886 907 912 922 925 2140 2147 2150 2153 2161 2166", "to_the_nearest_spectators_Å": ["H4–H(l) 2.47", "H7–H(l) 2.61", "H6–H(l) 2.92"], "structure_Å": "Si1 0.00 0.00 5.06; H2 1.27 -0.56 5.63; H3 -0.47 1.10 5.96; H4 0.29 0.58 3.72; Si5 -1.63 -1.68 4.94; H6 -1.14 -2.84 4.12; H7 -2.89 -1.17 4.33; H8 -1.93 -2.18 6.32; H(l) 1.36 1.71 1.80; H(l) -5.38 -1.34 3.58; H(l) -1.85 -4.23 1.66"}, "notes": ["Si2H6* is bound differently on the clean face (Si to 2 Nb and 1 Si; H to 1 Nb (×2)), so the two faces' values are of unlike states."], "doubts": ["Some of these results are doubtful; see the notes after them."], "notes_on_the_results": {"doubts": ["Si2H6*, with the layer, moves an atom of the slab by about 1.07 Å, so it doesn't simply lie on the face as that was cut.", "In rev-vdW-DF2 2 of 5 starts of Si2H6* didn't stay as they were. The lowest of those became SiH3SiH2* + H*, 1.26 eV above the given state, which may be short-lived.", "On PET-MAD 33 of 112 starts of Si2H6* broke up, so it may split where it reaches the slab, as most of those starts put it in a ready hole in the layer. Its state is only the lowest that stayed whole.", "In rev-vdW-DF2 2 of 4 starts of Si2H6* on the clean face didn't stay as they were. The lowest of those became SiH3SiH2* + H*, 0.05 eV above the given state, which may be short-lived.", "On PET-MAD 15 of 40 starts of Si2H6* on the clean face broke up, so it may split as it lands. Its state is only the lowest that stayed whole."]}, "run_times": ["a search for a fragment's layers with the learned potential PET-MAD (197 atoms): 9,747 s on 16 vCPUs (AMD EPYC).", "anneals by molecular dynamics, and relaxations with a learned potential, and not DFT (147 atoms): 68 s on one shared H100.", "relaxations with a learned potential, and not DFT, 2 runs (147 to 155 atoms): 2 s each on one shared H100.", "rev-vdW-DF2 relaxation of a slab in our DFT code, 9 runs (147 to 155 atoms): 166 to 604 s each on 16 vCPUs (AMD EPYC, Intel Xeon).", "rev-vdW-DF2 single point on a slab in our DFT code, with a search for lower electronic states, 6 runs (147 to 155 atoms): 52 to 472 s each on 16 vCPUs (AMD EPYC, Intel Xeon).", "a search for a fragment's poses with the learned potential PET-MAD (95 atoms): 325 s on 16 vCPUs (AMD EPYC).", "a search for a fragment's poses among spectators with the learned potential PET-MAD (155 atoms): 2,966 s on 16 vCPUs (AMD EPYC).", "r²SCAN+rVV10 single point on a slab in our DFT code, with a search for lower electronic states, 4 runs (147 to 155 atoms): 279 to 416 s each on 16 vCPUs (AMD EPYC, Intel Xeon).", "optB88-vdW single point on a slab in our DFT code, with a search for lower electronic states, 4 runs (147 to 155 atoms): 63 to 112 s each on 16 vCPUs (AMD EPYC, Intel Xeon).", "RPBE single point on a slab in our DFT code, with a search for lower electronic states, 4 runs (147 to 155 atoms): 41 to 70 s each on 16 vCPUs (AMD EPYC).", "rev-vdW-DF2 force constants of an adsorbate by finite differences in our DFT code, 2 runs (155 atoms): 394 to 489 s each on 16 vCPUs (AMD EPYC).", "rev-vdW-DF2 relaxation with a molecule's height held in our DFT code, with the learned potential PET-MAD choosing the steps, 2 runs (155 atoms): 157 to 261 s each on 16 vCPUs (AMD EPYC, Intel Xeon)."]}